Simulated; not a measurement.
{"formula": "NaIn2PaSe4", "space_group": "P2/m", "property": "spin–orbit splittings at the band edges", "method": {"name": "r²SCAN with spin–orbit coupling", "program": "dft", "known_error": "In our tests on 11 semiconductors with no atom heavier than tellurium, r²SCAN's split-off energies were typically 5% under the measured ones (in Carrier and Wei, arXiv:cond-mat/0403409), while its gaps are usually too narrow, and its spin splittings have had only one test against measurement (Sakano et al., arXiv:1205.3005)."}, "notes": ["The bands, and so the gap, were made self-consistent with spin–orbit coupling, with no atom moved.", "The crystal has an inversion, which with time reversal keeps every level twofold, so no band's spins are split.", "Coordinates of k are in the reciprocal axes of the conventional cell.", "The remaining notes are on the crystal's structure and ground state.", "Few compounds of Pa have been made, so a missing competing phase is likelier than usual.", "The ground state's two gaps alone don't show whether spin–orbit coupling has inverted the bands.", "With spin–orbit coupling a gap in r²SCAN+rVV10 is usually too narrow, unless the bands are inverted, so it needn't be nearer the real one than the gap without."], "caution": "Some of these results are doubtful; see the notes after them.", "values": {"r²SCAN_gap_without_the_coupling_eV": 0.29, "r²SCAN_gap_with_the_coupling_eV": 0.13, "valence_top_at": "zone-boundary point k = (0, 0, 0.5)", "conduction_bottom_at": "zone-boundary point k = (0.5, 0.5, −0.5)", "valence_spin_splitting_meV": 0, "valence_spin_splitting_coefficient_α_eV_Å": 0, "conduction_spin_splitting_meV": 0, "conduction_spin_splitting_coefficient_α_eV_Å": 0}, "structure": {"cell": {"a": 7.081, "b": 4.188, "c": 7.895, "beta": 106.9}, "sites": [["Na", "1a", 0, 0, 0], ["In", "1f", 0, 0.5, 0.5], ["In", "1g", 0.5, 0, 0.5], ["Pa", "1e", 0.5, 0.5, 0], ["Se", "2m", 0.2794, 0, 0.7886], ["Se", "2n", 0.2689, 0.5, 0.2181]], "relaxed_in": "r²SCAN+rVV10", "starting_structure": "a calculated one from the Alexandria database"}, "ground_state": {"method": "r²SCAN+rVV10", "program": "dft", "energy_above_hull_meV_per_atom": 102, "magnetic_order": "none"}, "notes_on_the_results": {"notes": ["In so narrow a gap the coupling may have inverted the bands, which this calculation doesn't check.", "Without the coupling, neither edge is a threefold level that lies clear of the other bands, so no split-off energy is given.", "The remaining notes are on the crystal's structure and ground state.", "In r²SCAN+rVV10, a gap as narrow as this crystal's is often half the real one, or less."]}, "run_times": {"this_property": ["r²SCAN single point, 2 runs (8 atoms): 14 s (48 k-points) and 27 s (168 k-points) on 4 vCPUs (Intel Xeon).", "r²SCAN single point with band energies (8 atoms, 100 k-points, bands at 188 k-points): 15 s on 16 vCPUs (Intel Xeon).", "r²SCAN single point with band energies (8 atoms, 100 k-points, bands at 42 k-points): 35 s on 4 vCPUs (Intel Xeon).", "r²SCAN+SOC single point with band energies (8 atoms, 72 k-points, with a search for the band edges over many further k-points): 22 s on 16 vCPUs (Intel Xeon).", "Together these used 15 vCPU-minutes."]}}